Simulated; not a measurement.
{"formula": "LaPtGe", "space_group": "P-6m2", "property": "orbital make-up of the electronic states", "method": {"name": "r²SCAN, with Löwdin's projections of the states", "program": "our DFT code", "known_error": "In our tests on 61 crystals, our DFT code and VASP agreed within 0.05 eV on a centre and 1 point on a share nine times in ten, but another choice of orbitals often changes a share by 10 to 60% of itself, and typically moves a centre by 0.1 eV, or by 0.3 for an early metal's d and 0.7 for a metal's p."}, "notes": ["Our DFT code projects the states on free atoms' orbitals, made orthogonal by Löwdin's method, and our own script averages over energy, so counts and shares are approximate.", "A shell's centre is the mean energy of the middle 80% of its filled states, over all its element's atoms, and its marks are the means around their 10% and 90% points. Its count includes its share of the bonds, so a formally empty shell has one too.", "Energies are from the Fermi level, and states are counted down to −12 eV, or −17 for La 5d, Ge 4s and Ge 4p. A shell may have gaps between its marks, so its centre is a mean and needn't be a level. Weight in a distant band can pull a mark far out, and the centre too.", "Densities of states are of both spins, and are converged to about 5%, except beside narrow peaks and in dips. Those at the Fermi level are averaged over about 0.1 eV, so beside a steep edge they take in its tail.", "The rest of the states lies in shells that aren't named, such as most elements' outer s, or in no orbital, as between the atoms. Most metals' empty p shells aren't projected on, so their neighbours' counts and shares take in part of that weight.", "The d shell of La is wide enough to take in part of the neighbours' states, so its weight in the filled states and at the Fermi level can be too high.", "The f shell of La is empty in the free atom, so its count is mixed in from other states, and its weight in the filled states and at the Fermi level depends much on the projection.", "These states are calculated without spin–orbit coupling, which would split Pt 5d."], "caution": "The crystal's structure or ground state is in some doubt; see the notes after the results.", "values": {"filled_shells": {"La 5d": {"electrons_per_atom": 1.9, "centre_eV": -2.67, "lower_mark_eV": -7.3, "upper_mark_eV": -0.3}, "La 4f": {"electrons_per_atom": 0.2, "centre_eV": -1.72, "lower_mark_eV": -4.5, "upper_mark_eV": -0.2}, "Pt 5d": {"electrons_per_atom": 9.0, "centre_eV": -3.42, "lower_mark_eV": -4.7, "upper_mark_eV": -1.9}, "Ge 4s": {"electrons_per_atom": 1.4, "centre_eV": -8.64, "lower_mark_eV": -9.5, "upper_mark_eV": -3.3}, "Ge 4p": {"electrons_per_atom": 2.9, "centre_eV": -2.65, "lower_mark_eV": -5.1, "upper_mark_eV": -0.3}}, "states_at_the_fermi_level_per_eV_per_atom": 0.74, "mean_states_per_eV_per_atom_in_ranges_from_the_fermi_level": {"−1.5 to 0 eV": 0.67, "−0.3 to 0 eV": 0.76, "0 to 0.3 eV": 0.64, "0 to 1.5 eV": 0.6}, "shares_at_the_fermi_level_percent": {"Ge 4p": 41, "La 5d": 30, "Pt 5d": 17, "La 4f": 5, "Ge 4s": 1, "the rest": 6}, "states_at_the_fermi_level_per_eV_per_atom_of_its_element": {"La 5d": 0.66, "La 4f": 0.12, "Pt 5d": 0.37, "Ge 4s": 0.025, "Ge 4p": 0.91}}, "structure": {"cell": {"a": 4.354, "c": 4.203}, "sites": [["La", "1a", 0, 0, 0], ["Pt", "1d", "1/3", "2/3", 0.5], ["Ge", "1f", "2/3", "1/3", 0.5]], "relaxed_in": "r²SCAN", "starting_structure": "a calculated one from the Alexandria database"}, "ground_state": {"method": "r²SCAN", "program": "our DFT code", "energy_above_hull_meV_per_atom": 30, "magnetic_order": "none"}, "notes_on_the_results": {"notes": ["Within 1.5 eV of the Fermi level the density of states, per eV and atom and averaged over about 0.1 eV, is highest (0.79) at +0.40 eV. Within 1.5 eV of the Fermi level it is lowest (0.41) at +0.85 eV.", "The remaining notes are on the crystal's structure and ground state.", "The crystal lies 30 meV per atom above another structure of this formula, one from the Materials Project in space group I4_1md."]}, "run_times": {"this_property": ["Our DFT code, r²SCAN single point with density of states (3 atoms, 900 k-points, 4,624-point k-mesh for the density of states): 40 s on 4 vCPUs (Intel Xeon)."]}}